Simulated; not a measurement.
{"material": "amorphous Zn₃₆In₂₄Sn₂₂Mg₁₈ oxide", "nominal_atomic_percent": {"In": 10.26, "Mg": 7.69, "O": 57.26, "Sn": 9.4, "Zn": 15.38}, "how_its_cells_were_made": "The learned potential PET-MAD-S 1.6 cooled 6 melts of about 98 atoms (starting temperature 3200 to 3900 K) at 70 to 230 K/ps, with its pressure corrected to DFT's, to 45% of their starting temperature, and then to 300 K in a few ps. VASP, in r²SCAN+rVV10 without spin, then relaxed each glass's atoms and volume at 0 K. Springs kept the hot anions from pairing. So fast a quench leaves more disorder than a real glass has, and the composition may really crystallise or unmix.", "cell": "Number 4 of 6. One cell's values scatter about the glass's.", "atoms_in_the_cell": {"In": 10, "Mg": 7, "O": 55, "Sn": 9, "Zn": 15}, "structure": {"method": "A learned potential's quench, last relaxed in r²SCAN+rVV10 by our DFT code.", "cubic_cell_side_angstrom": 10.684, "positions_angstrom": {"In": [[3.29, 6.39, 6.08], [9.44, 0.14, 1.78], [3.14, 4.85, 3.03], [3.89, 0.19, 10.59], [6.44, 8.0, 1.56], [8.04, 8.07, 6.91], [8.32, 2.39, 5.2], [4.06, 5.98, 10.43], [0.94, 8.3, 1.38], [9.12, 7.95, 10.01]], "Mg": [[2.65, 0.74, 7.77], [1.05, 0.12, 4.3], [6.1, 7.16, 4.66], [0.85, 2.6, 8.68], [1.11, 5.3, 0.61], [1.89, 2.49, 0.66], [2.52, 8.34, 8.89]], "O": [[5.93, 0.74, 2.73], [4.07, 10.08, 8.36], [2.03, 4.91, 5.03], [8.6, 1.01, 6.65], [6.66, 3.52, 4.81], [0.17, 1.83, 1.42], [4.54, 4.86, 6.71], [7.03, 6.32, 6.32], [0.88, 1.5, 6.89], [3.23, 2.34, 6.63], [5.52, 4.8, 9.46], [2.35, 9.39, 0.01], [2.58, 7.26, 2.14], [9.44, 9.0, 8.13], [4.39, 7.31, 8.7], [3.38, 1.47, 1.61], [2.29, 1.47, 9.65], [7.49, 6.15, 3.52], [1.86, 7.14, 7.43], [7.89, 6.84, 0.65], [1.31, 9.88, 8.05], [10.15, 1.28, 9.19], [0.54, 3.7, 10.28], [2.13, 6.36, 9.95], [0.17, 9.71, 2.94], [1.87, 7.65, 4.8], [3.06, 4.26, 0.95], [9.15, 4.02, 1.74], [1.02, 4.65, 2.57], [10.51, 6.75, 0.35], [6.23, 3.61, 1.54], [9.71, 7.2, 5.64], [8.13, 9.27, 2.48], [5.14, 0.86, 5.33], [5.36, 1.73, 10.32], [10.52, 9.81, 5.56], [5.36, 6.25, 1.25], [8.03, 3.84, 9.76], [5.58, 9.42, 0.14], [9.71, 3.98, 4.84], [10.24, 7.11, 3.0], [6.25, 2.54, 7.36], [7.63, 8.89, 5.0], [0.84, 4.11, 7.48], [5.41, 8.62, 3.23], [6.51, 9.66, 7.38], [10.21, 9.52, 0.25], [4.47, 8.18, 5.66], [9.13, 1.52, 3.51], [1.19, 2.13, 4.16], [7.27, 7.55, 8.89], [4.32, 6.2, 4.07], [8.27, 1.24, 0.5], [2.95, 10.23, 3.9], [4.03, 3.08, 3.98]], "Sn": [[10.42, 3.1, 3.04], [1.53, 3.16, 5.86], [5.65, 8.79, 8.96], [4.14, 1.12, 3.47], [10.21, 0.08, 7.43], [9.43, 2.8, 10.68], [9.44, 8.61, 4.06], [3.49, 8.19, 3.7], [4.97, 3.06, 5.9]], "Zn": [[0.74, 6.12, 4.13], [5.94, 5.74, 7.82], [9.12, 5.99, 1.89], [0.72, 8.21, 6.37], [6.74, 10.07, 3.76], [6.59, 4.54, 3.11], [4.75, 9.92, 6.32], [6.35, 3.02, 9.2], [1.39, 5.56, 8.43], [6.65, 1.69, 1.26], [8.53, 5.59, 5.13], [6.91, 5.13, 0.23], [6.82, 0.79, 7.33], [0.88, 10.59, 9.96], [4.55, 3.09, 0.77]]}}, "density": {"method": "The volume that VASP's r²SCAN+rVV10 gave after the learned potential's quench.", "known_error": "It was 4% from the measured density (root mean square) in 45 oxide glasses and dense films.", "g_per_cm3": 5.78}, "thermal_conductivity": {"method": "Calculated by the harmonic theory of Allen and Feldman, in r²SCAN+rVV10 without spin, by our plane-wave PAW DFT code. That relaxed the cell's atoms again at its volume, to 0.003 eV/Å, and found its force constants by perturbation theory, at 500 eV and Γ. They were interpolated to 4×4×4 wavevectors, with the long-ranged forces of the Born charges. A mode's diffusivity sums its couplings to the others by the heat flux, and we gave that sum's delta function a Gaussian's standard deviation of 1.1 meV, which is four spacings of the lower half of the modes. The modes have Bose–Einstein statistics, and the structure is frozen at every temperature. Anharmonicity, the long free paths of sound waves, any electrons' heat and a film's interfaces are left out.", "known_error": "It usually reads low, and it failed its check on films. For about 55 bulk oxide glasses at room temperature, it gave a median 0.8 of the measured value, and 0.65 to 1.1 for eight in ten. About a quarter of those were measured as diffusivities, which we multiplied by our own heat capacities. For 19 oxide and nitride films the median was 0.8 too, but that range was 0.5 to 1.6, and it predicted the changes between one laboratory's films no better than assuming none. In–Zn and In–Ga–Zn oxides read 0.45 to 0.75, and no oxide of Hf or Zr could be checked. Other temperatures are nearly unchecked, and the cold values can be much lower still, as Si₃N₄'s was at 100 K.", "at_300_k_w_per_m_k": 0.774, "along_x_y_and_z_at_300_k_w_per_m_k": [0.751, 0.793, 0.78], "by_temperature_w_per_m_k": {"100 K": 0.418, "150 K": 0.558, "200 K": 0.658, "250 K": 0.727, "300 K": 0.774, "400 K": 0.832, "500 K": 0.864, "600 K": 0.882}}, "dielectric_response": {"method": "Perturbation theory in r²SCAN+rVV10 by our DFT code, on a shifted 2×2×2 mesh, with the ions' part from the harmonic modes at Γ. One soft mode can dominate that part in a cell.", "known_error": "These weren't themselves checked against measurements. In 356 oxide cells both constants were a median 2% above those of a method in VASP, whose static constant erred by about 25% against measured oxides. That one was 1.6 to 1.8 times too high for five of nine films with much La or Zr, and only 0.4 to 0.6 of the four highest measured constants, those of Nb₂O₅, SrTa₂O₆, LaLuO₃ and a bismuth borate.", "electronic_dielectric_constant": 4.05, "static_dielectric_constant": 14.1, "mean_born_charges_e": {"In": 3.19, "Mg": 2.07, "O": -2.05, "Sn": 3.88, "Zn": 2.09}}, "notes_on_the_results": {"remarks": ["1 of the 6 melts showed Bragg peaks at first, and ended amorphous only when cooled again, faster."]}, "run_times": ["r²SCAN+rVV10 relaxation, perturbation theory with a field and Allen–Feldman sums in our DFT code (96 atoms): 676 s on 16 vCPUs (AMD EPYC)."]}